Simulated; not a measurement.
{"material": "amorphous Al₆₈Mg₂₂Si₁₀ oxide", "nominal_atomic_percent": {"Al": 27.87, "Mg": 9.02, "O": 59.02, "Si": 4.1}, "how_its_cells_were_made": "The learned potential PET-MAD-S 1.6 cooled 6 melts of about 100 atoms (starting temperature 3100 to 3400 K) at 68 to 74 K/ps, with its pressure corrected to DFT's, to 45% of their starting temperature, and then to 300 K in a few ps. VASP, in r²SCAN+rVV10 without spin, then relaxed each glass's atoms and volume at 0 K. Springs kept the hot anions from pairing. So fast a quench leaves more disorder than a real glass has, and the composition may really crystallise or unmix.", "cells": 6, "density": {"method": "The volume that VASP's r²SCAN+rVV10 gave after the learned potential's quench.", "known_error": "It was 4% from the measured density (root mean square) in 45 oxide glasses and dense films.", "g_per_cm3": 3.06}, "thermal_conductivity": {"method": "Calculated by the harmonic theory of Allen and Feldman, in r²SCAN+rVV10 without spin, by our plane-wave PAW DFT code. That relaxed each cell's atoms again at its volume, to 0.003 eV/Å, and found its force constants by perturbation theory, at 500 eV and Γ. They were interpolated to 4×4×4 wavevectors, with the long-ranged forces of the Born charges. A mode's diffusivity sums its couplings to the others by the heat flux, and we gave that sum's delta function a Gaussian's standard deviation of 1.5 meV, which is four spacings of the lower half of the modes. The modes have Bose–Einstein statistics, and the structure is frozen at every temperature. Anharmonicity, the long free paths of sound waves, any electrons' heat and a film's interfaces are left out.", "known_error": "It usually reads low, and it failed its check on films. For about 55 bulk oxide glasses at room temperature, it gave a median 0.8 of the measured value, and 0.65 to 1.1 for eight in ten. About a quarter of those were measured as diffusivities, which we multiplied by our own heat capacities. For 19 oxide and nitride films the median was 0.8 too, but that range was 0.5 to 1.6, and it predicted the changes between one laboratory's films no better than assuming none. In–Zn and In–Ga–Zn oxides read 0.45 to 0.75, and no oxide of Hf or Zr could be checked. Other temperatures are nearly unchecked, and the cold values can be much lower still, as Si₃N₄'s was at 100 K.", "numerical_tests": "In tests on three to fourteen oxide cells each, other k-points, a higher cutoff or HSE06 moved the value at 300 K by under 2%. Twice the atoms moved Al₂O₃'s by 2%, and SiO₂'s by −1 ± 8%. VASP's force constants, with our own sum, agreed within 3% in two cells.", "cautions": ["Some of these results are doubtful; see the notes after them."], "at_300_k_w_per_m_k": 1.42, "its_standard_error_over_the_cells": 0.03, "by_cell_at_300_k_w_per_m_k": {"1": 1.53, "2": 1.3, "3": 1.38, "4": 1.4, "5": 1.46, "6": 1.47}, "thermal_diffusivity_at_300_k_mm2_per_s": 0.581, "by_temperature_w_per_m_k": {"100 K": 0.561, "150 K": 0.881, "200 K": 1.12, "250 K": 1.3, "300 K": 1.42, "400 K": 1.58, "500 K": 1.68, "600 K": 1.73}, "notes_on_the_results": {"cautions": ["In cell 1, the Bragg reflections are near or over our limit for a glass, so there may be some crystalline order."]}}, "minimum_thermal_conductivity": {"method": "Cahill and Pohl's formula, for comparison, with the speeds of sound from Voigt's averages of VASP's r²SCAN+rVV10 elastic constants. For those a learned potential proposed how the ions follow a strain.", "known_error": "For about 75 oxides and nitrides, the value at 300 K was a median 1.0 times the measured one, and 0.7 to 1.6 for eight in ten. Such cells' Young's moduli average about a fifth under the measured ones, so the speeds are probably a tenth low.", "longitudinal_and_transverse_speeds_km_per_s": [7.5, 4.2], "at_300_k_w_per_m_k": 1.4, "at_high_temperature_w_per_m_k": 1.8}, "thermodynamics": {"method": "Our harmonic sums over the same r²SCAN+rVV10 modes of our DFT code, at constant volume.", "known_error": "They weren't checked against measurements. They leave out anharmonicity, expansion, the glass transition and the configurational entropy.", "heat_capacity_j_per_g_k": {"100 K": 0.238, "150 K": 0.417, "200 K": 0.573, "250 K": 0.7, "300 K": 0.8, "400 K": 0.939, "500 K": 1.02, "600 K": 1.08}, "vibrational_entropy_at_300_k_j_per_k_and_mole_of_atoms": 13.7, "zero_point_energy_mev_per_atom": 89.6}, "vibrations": {"method": "Our sums over the same harmonic r²SCAN+rVV10 modes and Allen–Feldman diffusivities of our DFT code, with the cells pooled. A participation ratio is 1 where all atoms share a mode's energy equally.", "known_error": "They weren't checked against measurements. In four cells of various glasses, VASP's wavenumbers agreed within about 5 cm⁻¹ (root mean square). So small a cell describes the lowest band poorly, and overstates a localised mode's participation ratio.", "columns": ["per cent of the modes", "their mean diffusivity in mm²/s", "per cent of the conductivity at 300 K", "their mean participation ratio at Γ", "per cent of the infrared intensity at Γ, by the Born charges of every cell"], "by_wavenumber_per_cm": {"0 to 100": [2.7, 1.28, 8.9, 0.32, 0.5], "100 to 200": [11.2, 0.769, 21.8, 0.47, 2.3], "200 to 300": [14.9, 0.672, 23.5, 0.48, 5.0], "300 to 400": [14.8, 0.612, 19.0, 0.5, 9.5], "400 to 500": [12.8, 0.514, 12.0, 0.47, 12.7], "500 to 600": [11.6, 0.394, 7.0, 0.42, 14.6], "600 to 700": [10.1, 0.303, 3.8, 0.35, 15.6], "700 to 800": [8.1, 0.242, 2.0, 0.26, 15.1], "800 to 900": [7.2, 0.23, 1.3, 0.18, 13.6], "900 to 1000": [4.3, 0.219, 0.6, 0.13, 6.8], "1000 to 1100": [2.1, 0.131, 0.1, 0.05, 3.6], "1100 to 1200": [0.3, 0.042, 0.0, 0.02, 0.8]}}, "dielectric_response": {"method": "Perturbation theory in r²SCAN+rVV10 by our DFT code, on a shifted 2×2×2 mesh, with the ions' part from the harmonic modes at Γ. One soft mode can dominate that part in a cell, so these are medians over every cell.", "known_error": "These weren't themselves checked against measurements. In 356 oxide cells both constants were a median 2% above those of a method in VASP, whose static constant erred by about 25% against measured oxides. That one was 1.6 to 1.8 times too high for five of nine films with much La or Zr, and only 0.4 to 0.6 of the four highest measured constants, those of Nb₂O₅, SrTa₂O₆, LaLuO₃ and a bismuth borate.", "electronic_dielectric_constant": 2.75, "static_dielectric_constant": 8.2, "mean_born_charges_e": {"Al": 2.71, "Mg": 2.03, "O": -1.81, "Si": 3.1}}, "run_times": ["r²SCAN+rVV10 relaxation, perturbation theory with a field and Allen–Feldman sums in our DFT code, 6 runs (100 atoms): 324 to 369 s each on 16 vCPUs (AMD EPYC)."]}